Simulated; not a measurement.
{"formula": "ZrRuAs", "space_group": "Pnma", "property": "plasma frequency and Fermi velocity", "method": {"name": "r²SCAN", "program": "The DFT code and BoltzTraP2 26.3.1", "known_error": "In our tests on 28 metals, its plasma frequencies missed the measured ones by 13% in the median and were mostly too high, most of all in the magnets Fe and FeSn, at 1.7 and 2.6 times the measured."}, "notes": ["BoltzTraP2 interpolated the bands from 470 irreducible k-points. The sums over the Fermi surface are at 300 K, without spin–orbit coupling. The plasma frequency is Drude's, unscreened. All electrons are taken to have one mean free path λ, which isn't calculated. Correlations that make electrons heavier are left out."], "values": {"plasma_frequency_eV": 2.84, "rms_fermi_velocity_1e5_m_per_s": 2.84, "resistivity_times_mean_free_path_1e-16_ohm_m2": 18.4, "lowest_plasma_frequency_eV": 2.46, "highest_plasma_frequency_eV": 3.31, "resistivity_times_mean_free_path_along_best_axis_1e-16_ohm_m2": 14.6, "resistivity_times_mean_free_path_along_worst_axis_1e-16_ohm_m2": 21.4}, "structure": {"cell": {"a": 6.567, "b": 4.023, "c": 7.484}, "sites": [["Zr", "4c", 0.0217, 0.25, 0.1862], ["Ru", "4c", 0.1501, 0.25, 0.5602], ["As", "4c", 0.2706, 0.25, 0.8797]], "relaxed_in": "r²SCAN", "starting_structure": "a calculated one from the Open Quantum Materials Database"}, "ground_state": {"method": "r²SCAN", "program": "dft", "energy_above_hull_meV_per_atom": 0, "magnetic_order": "none"}, "notes_on_the_results": {"notes": ["The plasma frequency is 3.31 eV along c, 2.68 along a and 2.46 along b, with a root mean square of 2.84. On their own k-mesh, these sums have 0.63 states per eV and atom at the Fermi level.", "The resistivity times λ is 14.6 × 10⁻¹⁶ Ω m² along c, 21.0 along b and 21.4 along a, with a harmonic mean of 18.4."]}, "run_times": {"this_property": ["r²SCAN single point with band energies, 5 runs (12 atoms, 224 k-points): from 8 s (bands at 81 k-points) to 28 s (bands at 184 k-points) on 16 vCPUs, summing to 75 s.", "BoltzTraP2, band interpolation and Boltzmann transport, 3 runs (12 atoms, 5 bands): from 3 s (81 irreducible k-points) to 4 s (470 irreducible k-points) on 4 vCPUs (AMD EPYC), summing to 10 s.", "Together these used 21 vCPU-minutes."]}}